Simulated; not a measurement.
{"material": "amorphous B₅₂Al₄₈ oxide", "family": "silicate glasses and oxynitrides", "design": {"base": "B", "second": "Al", "second_percent": 48, "third": null, "third_percent": 0, "fourth": null, "fourth_percent": 0, "nitrogen": 0}, "nominal_atomic_percent": {"Al": 19.2, "B": 20.8, "O": 60.0}, "method": "One cell of this glass, which learned potentials quenched from the melt and DFT then relaxed. One cell's values scatter about the glass's. Springs kept the hot anions from pairing. So fast a quench leaves more disorder than a real glass has, and the composition may really crystallise or unmix. VASP then calculated the cells in r²SCAN+rVV10 at one k-point, without spin. A cell counts as relaxed if no force is over 0.15 eV/Å. A learned potential proposes how the ions follow a strain or a field, and directions in which it slides are pinned. That can leave one cell's modulus a fifth too high. The moduli are Voigt's averages, an upper bound. Neighbours are counted within 1.32 times the cation's usual distance to its three nearest anions, and their means are over the cations. The mean bond length averages each kind of bond's median. The formation energy is from the elements' crystals and molecules, whose runs had their own cutoff and k-meshes, with no correction. The electrons' responses are plain r²SCAN's. The spectrum is of independent electrons on a finer mesh, with the empty bands raised by HSE06's shift. Tauc's line is fitted where α is 30,000 to 200,000 per cm, and no gap is given where it ends well below the cells' lowest transitions. The index is at 633 nm, from ε∞ in a finite field, with that spectrum's dispersion.", "check_against_measurements": {"summary": "Against measurements on dense films and bulk glasses of oxides and oxynitrides, this method's mean error, and its root-mean-square error in a change, were: density 1% low and 5% (45 cases); Young's modulus 18% low and 21% (29 cases); index 1% high and 3% (34 cases); dielectric constant κ 3% low and 37% (76 cases); Tauc gap 13% low and 23% (31 cases, and 1 with no value). Over amorphous materials of all sorts, they were 1% high and 2% for 50 bond lengths, and 1% high and 13% for 53 coordination numbers. No formation energy or thermal conductivity was compared.", "properties": {"density": {"bar": "met", "least_change_taken_as_resolved": "12%"}, "Young's modulus": {"bar": "missed, with an error in a change of 21% (23% among films), against a bar of 11% and 64% for predicting no change", "least_change_taken_as_resolved": "26%"}, "refractive index": {"bar": "missed, with an error in a change of 4.1% among films, against a bar of 3.5% and 19% for predicting no change", "least_change_taken_as_resolved": "7%"}, "dielectric constant κ": {"bar": "missed, with an error in a change of 37% (45% among films), against a bar of 15% and 90% for predicting no change", "least_change_taken_as_resolved": "57%"}, "Tauc gap": {"bar": "missed, with an error in a change of 23%, against a bar of 9% and 39% for predicting no change", "least_change_taken_as_resolved": "26%"}, "mean bond length": {"bar": "missed, with an error in a change of 2.7% among films, against a bar of 2% and 22% for predicting no change", "least_change_taken_as_resolved": "4%"}, "mean coordination number": {"bar": "missed, with an error in a change of 13% (15% among films), against a bar of 10% and 69% for predicting no change", "least_change_taken_as_resolved": "17%"}}}, "atoms_in_the_cell": {"Al": 19, "B": 21, "O": 60}, "density_g_per_cm3": 2.508, "youngs_modulus_gpa": 85.608, "mean_coordination": 3.7, "mean_bond_length_angstrom": 1.62, "formation_energy_ev_per_atom": -2.846, "bulk_modulus_gpa": 69.113, "shear_modulus_gpa": 33.09, "failures": [], "structure_from_the_learned_potential": {"cubic_cell_side_angstrom": 10.394, "positions_angstrom": {"Al": [[7.434, 9.685, 5.346], [3.659, 1.216, 2.822], [2.399, 7.586, 0.12], [6.965, 3.261, 7.023], [9.749, 9.86, 3.135], [7.588, 0.875, 7.998], [6.597, 0.131, 2.739], [5.403, 7.012, 0.696], [4.354, 2.146, 7.937], [1.87, 3.786, 9.061], [5.248, 5.456, 3.558], [3.962, 4.826, 6.562], [1.417, 4.83, 1.53], [4.897, 7.67, 8.48], [6.603, 7.154, 5.796], [4.432, 9.283, 4.613], [10.21, 10.166, 6.316], [9.192, 3.447, 9.351], [0.18, 6.309, 9.305]], "B": [[9.932, 7.109, 3.365], [6.817, 3.289, 2.679], [0.468, 9.633, 0.297], [6.414, 5.492, 7.95], [1.405, 0.981, 4.351], [3.625, 7.618, 2.72], [9.362, 7.689, 6.646], [9.005, 5.335, 6.944], [9.83, 1.27, 0.962], [0.172, 5.222, 5.092], [9.231, 3.511, 1.672], [9.633, 7.666, 1.026], [1.753, 1.118, 7.97], [2.526, 5.115, 4.207], [3.2, 2.334, 5.264], [6.72, 9.525, 10.254], [3.407, 2.791, 0.323], [3.686, 10.029, 7.185], [2.6, 6.245, 7.883], [6.679, 1.911, 4.654], [7.215, 5.399, 10.363]], "O": [[6.843, 6.105, 1.043], [10.255, 8.317, 3.794], [9.767, 4.643, 6.082], [0.082, 0.533, 0.024], [5.936, 8.682, 5.318], [8.06, 3.639, 2.305], [0.176, 0.361, 4.652], [1.32, 6.176, 0.419], [1.374, 2.264, 8.516], [7.337, 10.129, 9.214], [8.32, 4.663, 10.21], [9.447, 6.535, 7.494], [10.365, 4.069, 2.04], [7.782, 4.886, 7.364], [6.794, 10.024, 1.117], [4.838, 10.266, 3.126], [4.403, 9.211, 7.934], [8.196, 7.924, 5.943], [1.891, 1.884, 5.29], [6.375, 5.889, 4.745], [8.456, 0.111, 6.61], [4.005, 6.981, 9.92], [7.074, 2.993, 5.314], [6.278, 5.413, 9.326], [3.855, 2.934, 9.412], [5.738, 4.047, 2.679], [6.7, 1.934, 3.194], [1.513, 4.934, 5.123], [9.36, 2.537, 0.526], [3.812, 5.125, 4.756], [0.202, 4.51, 9.056], [6.232, 6.843, 7.511], [3.97, 2.295, 4.18], [6.365, 0.71, 5.137], [9.627, 0.985, 2.234], [10.06, 8.994, 1.309], [4.73, 6.751, 2.358], [5.56, 4.481, 7.291], [3.541, 7.926, 4.022], [0.936, 0.241, 7.467], [2.583, 4.842, 7.831], [2.89, 8.089, 1.727], [7.981, 9.786, 3.638], [9.967, 6.023, 4.219], [2.286, 3.665, 0.452], [3.84, 1.96, 1.256], [9.436, 7.341, 10.132], [1.484, 9.041, 10.109], [9.481, 6.83, 2.089], [2.031, 0.661, 3.206], [10.393, 8.472, 6.589], [8.346, 2.499, 8.133], [1.666, 6.969, 8.5], [3.543, 10.1, 5.861], [2.407, 5.207, 2.889], [6.039, 1.795, 7.676], [5.991, 8.349, 10.015], [3.742, 6.643, 7.227], [3.173, 0.791, 7.927], [3.709, 2.963, 6.444]]}}, "structure_relaxed_by_dft": {"cubic_cell_side_angstrom": 10.402, "positions_angstrom": {"Al": [[7.44, 9.688, 5.349], [3.658, 1.214, 2.826], [2.398, 7.589, 0.122], [6.975, 3.262, 7.031], [9.751, 9.875, 3.141], [7.59, 0.872, 7.999], [6.598, 0.131, 2.74], [5.413, 7.006, 0.692], [4.363, 2.155, 7.949], [1.853, 3.807, 9.054], [5.253, 5.459, 3.557], [3.976, 4.827, 6.569], [1.425, 4.84, 1.523], [4.911, 7.678, 8.49], [6.605, 7.159, 5.795], [4.434, 9.287, 4.616], [10.221, 10.182, 6.334], [9.199, 3.446, 9.358], [0.174, 6.324, 9.297]], "B": [[9.935, 7.12, 3.368], [6.819, 3.288, 2.678], [0.461, 9.638, 0.292], [6.423, 5.499, 7.967], [1.401, 0.981, 4.368], [3.619, 7.618, 2.721], [9.368, 7.701, 6.65], [9.016, 5.335, 6.96], [9.854, 1.281, 0.967], [0.171, 5.224, 5.095], [9.241, 3.52, 1.67], [9.621, 7.668, 1.021], [1.76, 1.117, 7.989], [2.533, 5.117, 4.209], [3.203, 2.334, 5.278], [6.728, 9.532, 10.263], [3.417, 2.801, 0.318], [3.705, 10.035, 7.192], [2.601, 6.259, 7.879], [6.676, 1.909, 4.66], [7.222, 5.402, 10.39]], "O": [[6.859, 6.112, 1.065], [10.272, 8.333, 3.782], [9.765, 4.647, 6.082], [0.097, 0.54, 0.025], [5.942, 8.684, 5.31], [8.062, 3.619, 2.292], [0.174, 0.358, 4.667], [1.314, 6.184, 0.409], [1.392, 2.269, 8.535], [7.339, 10.138, 9.218], [8.308, 4.64, 10.219], [9.457, 6.542, 7.497], [10.374, 4.092, 2.03], [7.793, 4.885, 7.395], [6.796, 10.035, 1.12], [4.839, 10.27, 3.132], [4.437, 9.222, 7.938], [8.197, 7.929, 5.944], [1.892, 1.882, 5.314], [6.385, 5.896, 4.738], [8.461, 0.105, 6.618], [4.004, 6.998, 9.93], [7.072, 2.996, 5.32], [6.274, 5.452, 9.35], [3.897, 2.935, 9.428], [5.737, 4.049, 2.682], [6.694, 1.929, 3.197], [1.518, 4.948, 5.129], [9.386, 2.546, 0.524], [3.823, 5.127, 4.763], [0.185, 4.522, 9.043], [6.243, 6.852, 7.51], [3.969, 2.287, 4.189], [6.369, 0.704, 5.145], [9.656, 0.994, 2.242], [10.044, 9.004, 1.297], [4.728, 6.745, 2.354], [5.572, 4.483, 7.309], [3.547, 7.928, 4.028], [0.933, 0.241, 7.493], [2.592, 4.849, 7.833], [2.874, 8.086, 1.732], [7.987, 9.799, 3.639], [9.98, 6.04, 4.229], [2.294, 3.69, 0.429], [3.824, 1.97, 1.268], [9.431, 7.332, 10.133], [1.477, 9.034, 10.119], [9.475, 6.836, 2.09], [2.031, 0.665, 3.219], [10.399, 8.484, 6.584], [8.356, 2.493, 8.143], [1.658, 6.974, 8.491], [3.55, 10.097, 5.868], [2.414, 5.199, 2.888], [6.047, 1.798, 7.681], [6.003, 8.347, 10.027], [3.756, 6.652, 7.236], [3.185, 0.791, 7.936], [3.719, 2.965, 6.456]]}}, "run_times": ["melt and quench on the learned potential PET-MAD-S 1.6 (with VASP's single points, to correct its pressure), 6 runs (100 atoms): 4,226 to 9,264 s each on 4 vCPUs (AMD EPYC, Intel Xeon).", "r²SCAN+rVV10 relaxation in VASP, 6 runs (100 atoms): 205 to 340 s each on 16 vCPUs (AMD EPYC, Intel Xeon).", "r²SCAN response to a field in VASP, 4 runs (100 atoms): 858 to 3,098 s each on 16 vCPUs (AMD EPYC).", "r²SCAN+rVV10 force constants in VASP, 4 runs (100 atoms): 497 to 556 s each on 16 vCPUs (AMD EPYC, Intel Xeon).", "r²SCAN+rVV10 elastic constants in VASP, 6 runs (100 atoms): 532 to 1,058 s each on 16 vCPUs (AMD EPYC, Intel Xeon).", "HSE06 levels in VASP, 4 runs (100 atoms): 98 to 154 s each on 16 vCPUs (AMD EPYC).", "r²SCAN optical spectrum in VASP, 4 runs (100 atoms): 373 to 1,036 s each on 16 vCPUs (AMD EPYC).", "r²SCAN response to a field in VASP (again, by damped steps, as the Born charges had missed their sum rule) (100 atoms): 1,241 s on 16 vCPUs (AMD EPYC)."]}